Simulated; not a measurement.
{"formula": "BaAg2SiTeSe3", "space_group": "Cm", "property": "effective masses", "method": {"name": "r²SCAN+rVV10 without spin–orbit coupling or phonons, as the bare bands' conductivity masses, averaged over each edge's carriers at 300 K", "program": "The DFT code and BoltzTraP2 26.3.1"}, "notes": ["A carrier's mass is the harmonic mean over directions.", "The distance to the next band is the least at one k-point, among the states within 0.1 eV of the edge.", "Coordinates of k are in the reciprocal axes of the conventional cell.", "The remaining notes are on the crystal's structure and ground state.", "r²SCAN+rVV10 puts Cu's and Ag's filled d levels too high, so such a compound's gap is typically 0.6 to 1.1 eV too narrow, and can close."], "caution": "Some of these results are doubtful; see the notes after them.", "structure": {"cell": {"a": 8.389, "b": 9.984, "c": 6.594, "beta": 128.26}, "sites": [["Ag", "4b", 0, 0.2438, 0], ["Ba", "2a", 0.4868, 0, 0.4594], ["Si", "2a", 0.022, 0, 0.5097], ["Te", "2a", 0.6654, 0, 0.0955], ["Se", "2a", 0.0291, 0, 0.8608], ["Se", "4b", 0.1684, 0.1894, 0.503]], "relaxed_in": "r²SCAN+rVV10", "starting_structure": "a calculated one from the Open Quantum Materials Database"}, "values": {"electron_mass_mₑ": 0.19, "electron_masses_by_direction_mₑ": {"along b": 0.15, "at 3° from the normal to the ab plane": 0.17, "at 3° from a": 0.29}, "electron_density_of_states_mass_mₑ": 0.19, "effective_density_of_conduction_states_at_300_K_per_cm3": 2e+18, "conduction_bottom_at": "Γ", "distance_to_the_next_conduction_band_eV": 1.76, "hole_mass_mₑ": 0.41, "hole_masses_by_direction_mₑ": {"at 15° from the normal to the ab plane": 0.32, "along b": 0.38, "at 15° from a": 0.66}, "hole_density_of_states_mass_mₑ": 0.42, "effective_density_of_valence_states_at_300_K_per_cm3": 6.8e+18, "valence_top_at": "zone-boundary point k = (1, 0, −0.5)", "distance_to_the_next_valence_band_eV": 1.31}, "ground_state": {"method": "r²SCAN+rVV10", "program": "dft", "energy_above_hull_meV_per_atom": 46, "magnetic_order": "none"}, "notes_on_the_results": {"notes": ["The gap of these bands, 0.69 eV, is well under HSE06's with spin–orbit coupling, 1.18, so a light band's mass is probably too light."], "on_the_method": {"known_error": "These bands' gap is far from HSE06's, which our tests don't cover, and a light band's mass can then be off by a factor of two or more."}}, "run_times": {"this_property": ["r²SCAN+rVV10 single point with band energies, 6 runs (8 atoms, 5×5×5 k-mesh): from 12 s (bands at 74 k-points) to 19 s (bands at 320 k-points) on 16 vCPUs (AMD EPYC), summing to 94 s.", "BoltzTraP2, band interpolation and Boltzmann transport (8 atoms, 2 bands, 623 irreducible k-points): 30 s on 4 vCPUs (AMD EPYC).", "Together these used 27 vCPU-minutes."]}}